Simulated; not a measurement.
{"formula": "Nb6GaGe", "space_group": "Pm-3", "property": "electric field gradients and quadrupole couplings", "method": {"name": "r²SCAN", "program": "dft", "known_error": "In our tests on 74 crystals, 83 quadrupole couplings of various elements lay typically 10% from the measured ones, and within 25% four times in five, though small ones can be far off."}, "notes": ["The gradients are for atoms at rest. Vzz is the tensor's principal value of largest size. A coupling is the size of eQVzz/h, for the isotope's tabulated quadrupole moment Q (Stone, IAEA, INDC(NDS)-0833, 2021)."], "values": {"sites": {"Nb": {"Vzz_1e21_V_per_m2": 10.4, "asymmetry": 0.01, "Vzz_axis": "along ⟨100⟩ (towards a neighbouring Nb)", "isotope": "93Nb", "quadrupole_coupling_size_MHz": 80.6, "highest_NQR_line_MHz": 13.4}, "Ga": {"Vzz_1e21_V_per_m2": 0.0}, "Ge": {"Vzz_1e21_V_per_m2": 0.0}}}, "structure": {"cell": {"a": 5.154}, "sites": [["Nb", "6f", 0.2533, 0, 0.5], ["Ga", "1a", 0, 0, 0], ["Ge", "1b", 0.5, 0.5, 0.5]], "relaxed_in": "r²SCAN", "starting_structure": "a calculated one from the Materials Project"}, "ground_state": {"method": "r²SCAN", "program": "dft", "energy_above_hull_meV_per_atom": 51, "magnetic_order": "none"}, "notes_on_the_results": {"notes": ["Among the atoms of Nb, Vzz lies along 3 different directions.", "By Löwdin's projections, Nb's d orbitals hold 4.35 electrons, and dxy + dx²−y² − (dxz + dyz)/2 − dz² is −0.10, with z along the axis of Vzz. These counts move charge from anions to cations, so they compare only between sites with like neighbours, and to about 0.03 electron. A positive imbalance makes Vzz more positive, but uneven p orbitals, which aren't counted, often outweigh it."]}, "run_times": {"this_property": ["r²SCAN single point with electric field gradients (8 atoms, 2,662 k-points): 9 s on 16 vCPUs (AMD EPYC).", "r²SCAN single point with electric field gradients (8 atoms, 1,372 k-points): 22 s on 4 vCPUs (Intel Xeon).", "r²SCAN single point (8 atoms, 686 k-points): 8 s on 4 vCPUs (AMD EPYC).", "Together these used 4.4 vCPU-minutes."]}}